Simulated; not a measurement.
{"formula": "ScIrAl", "space_group": "Pnma", "property": "optical response and colour of a metal", "method": {"name": "r²SCAN", "program": "dft", "known_error": "In our tests on 21 metals, its reflectance near 633 nm missed the measured one by 4 percentage points in the median, but by 19 to 28 in copper, TiN and AuAl₂, and in an earlier test by 38 in VN."}, "notes": ["The spectrum is that of independent particles, without local fields or spin–orbit coupling. The free electrons' damping isn't calculated, but taken as 0.1 eV. The transitions between bands are smeared by 0.1 eV, and their lifetimes, which would smooth peaks and dips, are left out.", "A reflectance is a flat surface's at normal incidence, and the colour is that of its mirror reflection in daylight. They and ε are means over polarisations. The film is free-standing and has that mean ε, and the sunlight is AM1.5G. The sphere is far smaller than the wavelength, and a value for a range is a mean over photon energy. The dip is the lowest clear local minimum from 390 to 750 nm, and its place is only rough.", "The lowest plasmon is taken as the first energy at which ε₁ rises through zero with an ε₂ under 2, or under 5 if that zero is sharp. The strongest peak of energy loss can lie far higher. Over 8 eV ε₁ often grazes zero, so the plasmon can be many eV wide, and another zero could have counted. Its energy hasn't been tested against measurement."], "structure": {"cell": {"a": 6.43, "b": 4.163, "c": 7.641}, "sites": [["Sc", "4c", 0.0306, 0.25, 0.1748], ["Ir", "4c", 0.2588, 0.25, 0.8755], ["Al", "4c", 0.1428, 0.25, 0.5568]], "relaxed_in": "r²SCAN", "starting_structure": "a calculated one from the Open Quantum Materials Database"}, "values": {"unscreened_plasma_energy_of_free_electrons_eV": 3.63, "least_unscreened_plasma_energy_over_polarisations_eV": 2.28, "polarisation_of_plasmon_and_onset": "along b", "lowest_plasmon_eV": 16.78, "interband_onset_eV": null, "reflectance_percent": {"450 nm": 54, "550 nm": 49, "633 nm": 52, "650 nm": 54}, "permittivity_at_633_nm": {"ε1": -0.22, "ε2": 17}, "dip_in_reflectance": {"wavelength_nm": 580, "reflectance_percent": 49}, "interband_ε2": {"0.5 eV": 59, "0.75 eV": 47, "1 eV": 39, "1.25 eV": 32, "1.5 eV": 24, "2 eV": 16, "3 eV": 16, "5 eV": 8.2}, "plasmonic_quality_−ε1/ε2_at_633_nm": 0.01, "colour_CIELAB": {"L*": 76, "a*": 2, "b*": -4, "C*": 4}, "sunlight_absorbed_by_an_opaque_piece_percent": 42, "daylight_through_a_10_nm_film_percent": 25, "width_of_hyperbolic_range_eV": 0.0, "absorption_of_a_small_sphere_in_water_um2_per_um3": {"400 to 700 nm": 14, "700 to 1350 nm": 5.0}, "mean_interband_ε2_from_800_to_2500_nm": 39}, "ground_state": {"method": "r²SCAN", "program": "dft", "energy_above_hull_meV_per_atom": 21, "magnetic_order": "none"}, "notes_on_the_results": {"notes": ["The free electrons' plasma energy is 3.63 eV (3.6 along a, 4.6 along b and 2.3 along c). The plasmon is given for light polarised along b, where the crystal conducts best. That polarisation's ε₁ first rises through zero at 2.39 eV, but with an ε₂ of 16 that is too damped to count as a plasmon. The lowest zero that is sharp, or has little loss, is the plasmon at 16.78 eV.", "Up to 8 eV, the mean ε₂ of the transitions between bands has a local peak of 22 at 2.5 eV. For light polarised along b, the ε₂ of the transitions between bands is already over 1 at 0.3 eV, the lowest energy that is looked at, so no onset is given. A clear window, in which it stays under 1 just above the plasmon, is looked for only where the plasmon lies under 5 eV.", "At 633 nm, by axis, ε is −3.9 + 15i along a, −2.1 + 19i along b and 5.3 + 17i along c. Depending on the polarisation, it reflects 55% along a, 55% along b and 47% along c, a contrast of 8 points.", "The absorption of a small sphere of it in water has no strong, clear peak between 0.5 and 5 eV, but rises to 61 μm² per μm³ by 5 eV. The sphere's plasmon needs ε₁ near −3.5 and a small ε₂.", "From 0.3 eV, the lowest energy that is looked at, to 1.35 eV, ε₁ is negative for one polarisation and positive for another, and that is the widest of several such stretches. But to count as hyperbolic it has to be larger in size than ε₂ in both, and no such range is 0.05 eV wide. Within that stretch it comes nearest at 1.01 eV, where ε is −11 + 54i along a, −11 + 33i along b and 11 + 35i along c."]}, "run_times": {"this_property": ["r²SCAN single point with independent-particle optics (12 atoms, 280 k-points, 140-point k-mesh for the optics, 165 bands, k·p interpolation between the k-points): 1.9 min on 4 vCPUs (AMD EPYC)."]}}